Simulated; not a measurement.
{"formula": "Li4Fe3GaO8", "space_group": "R-3m", "property": "relaxed structure and formation energy", "method": {"name": "r²SCAN+U (U = 2.5 eV on Fe)", "program": "dft", "known_error": "On oxides and halides with a U in our tests, it missed measured formation enthalpies by 0.03 eV per atom and volumes by 1% on average. Its competing phases and elements may have used any of our builds. Put on one zero, their energies agreed within 0.13 meV per atom in nine of ten, but about one magnetic run in fifty ended in another state."}, "notes": ["A learned potential took the relaxation's first steps, and DFT finished it. No distortion of lower symmetry was looked for, except any that an order of spins or orbitals brings, so the crystal may be unstable against one.", "The hull is built from a list of measured and predicted phases of these elements, in the same method. Most of those were relaxed by a learned potential and then loosely by DFT, which in a few left the potential's cell as it was.", "The energies of the metals with a U, and of O₂, F₂ and Cl₂, each have a shift that is fitted to measured formation enthalpies.", "A label such as Li1 counts that element's sites, in the structure's order.", "The formation energy is relative to bcc Li, Fe's fitted energy, α-Ga and O₂'s fitted energy.", "Our list of phases has no other structure of this formula, so none was compared.", "In our tests on oxides, the gap in r²SCAN with a U missed measured ones by 0.5 eV on average, and was about as often too wide as too narrow.", "r²SCAN+U can choose the wrong magnetic order, or give one to a crystal that really has none."], "values": {"formation_energy_eV_per_atom": -1.999, "energy_above_hull_meV_per_atom": 35, "band_gap_eV": 1.99, "density_g_per_cm3": 4.5, "volume_Å3_per_atom": 9.07, "magnetic_order": "antiferromagnetic", "kind_of_order_is_decided_in_this_method": true, "net_moment_μB_per_formula_unit": 0.0, "dimensions_of_bonding": 3, "is_polar": false, "nearest_neighbours_Å": {"Ga–O": 2.01, "Fe–O": 2.03, "Li–O": 2.14}, "neighbours": {"Li1": "6 O at 2.17 Å [LiO₆ octahedron]", "Li2": "6 O at 2.14 Å [LiO₆ octahedron, angles 86 to 94°]", "Fe": "6 O (2 at 2.03 and 4 at 2.04 Å) [FeO₆ octahedron, angles 86 to 94°]", "Ga": "6 O at 2.01 Å [GaO₆ octahedron]", "O1": "3 Fe at 2.03 Å and 3 Li at 2.14 Å", "O2": "1 Ga at 2.01 Å, 2 Fe at 2.04 Å and 3 Li (2 at 2.14 and 1 at 2.17 Å)"}, "shortest_distances_of_other_pairs_Å": {"Li–Li": 2.95, "Fe–Fe": 2.95, "Fe–Ga": 2.95, "Li–Fe": 2.95, "Li–Ga": 2.95}, "lowest_mixture_of_other_formulas": [{"formula": "LiFeO2", "space_group": "I4_1/amd", "share_of_atoms": 0.75, "formation_energy_eV_per_atom": -1.949, "structure_is_from": "the Materials Project"}, {"formula": "LiGaO2", "space_group": "Pna2_1", "share_of_atoms": 0.25, "formation_energy_eV_per_atom": -2.291, "structure_is_from": "the Materials Project"}], "energy_above_that_mixture_meV_per_atom": 35}, "structure": {"cell": {"a": 5.891, "c": 14.477}, "sites": [["Li", "3a", 0, 0, 0], ["Li", "9e", 0.5, 0, 0], ["Fe", "9d", 0.5, 0, 0.5], ["Ga", "3b", 0, 0, 0.5], ["O", "6c", 0, 0, 0.2437], ["O", "18h", 0.1643, 0.8357, 0.576]], "relaxed_in": "r²SCAN+U (U = 2.5 eV on Fe)", "before_relaxation": {"source": "a calculated one, made by putting other elements into a structure from the Materials Project or the Crystallography Open Database and relaxing it with the learned potential PET-OMat", "space_group": "R-3m", "cell": {"a": 5.947, "c": 14.673}, "sites": [["Li", "3a", 0, 0, 0], ["Li", "9e", 0.5, 0, 0], ["Fe", "9d", 0.5, 0, 0.5], ["Ga", "3b", 0, 0, 0.5], ["O", "6c", 0, 0, 0.2432], ["O", "18h", 0.1652, 0.8348, 0.576]]}}, "notes_on_the_results": {"notes": ["Through its 6 O, Li1 shares edges with 6 Li and 6 Fe, and corners with 6 Ga. Through its 6 O, Li2 shares edges with 6 Li, 4 Fe and 2 Ga, and corners with 6 Fe. Through its 6 O, Fe shares edges with 6 Li, 4 Fe and 2 Ga, and corners with 6 Li. Through its 6 O, Ga shares edges with 6 Li and 6 Fe, and corners with 6 Li.", "Occupations of the d shells' natural orbitals, out of 1 for each spin, with U = 2.5 eV on Fe: Fe, majority 1.00 × 3, 0.99 × 2 and minority 0.28, 0.27, 0.09 × 2, 0.08.", "Whether the band gap is direct is left open, since the calculated cell, of 32 atoms, is nearly 8 copies of a smaller one, whose bands it folds together."]}, "run_times": {"relaxation_and_ground_state": ["r²SCAN+U single point, 10 runs: from 9 s (16 atoms, 4×4×4 k-mesh, spin-polarised) to 47 s (16 atoms, 400 k-points, spin-polarised) on 4 vCPUs (Intel Xeon), summing to 3.0 min.", "r²SCAN+U single point, 3 runs (32 atoms, spin-polarised): from 7 s (32 k-points, light settings) to 38 s (200 k-points) on 16 vCPUs (Intel Xeon), summing to 53 s.", "r²SCAN+U relaxation, 2 runs (16 atoms, 4×4×4 k-mesh, spin-polarised): 12 s (6 steps) and 19 s (7 steps) on 4 vCPUs (Intel Xeon 6975P-C).", "r²SCAN+U search for the lowest filling of the orbitals (16 atoms, 16 k-points, spin-polarised, light settings): 2.9 min on 4 vCPUs (Intel Xeon Platinum 8488C).", "r²SCAN+U single point with band energies (32 atoms, 200 k-points, bands at 39 k-points, spin-polarised): 3 s on one H100 GPU.", "r²SCAN+U single point with band energies (32 atoms, 200 k-points, bands at 3 k-points, spin-polarised): 40 s on 4 vCPUs (Intel Xeon 6975P-C).", "Together these used 42 vCPU-minutes and 3 s of an H100."]}}